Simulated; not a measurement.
{"material": "Y₂Au on α-Ga₂O₃(0001)", "family": "contacts to zinc oxide and gallium oxide", "design": {"semiconductor": "alpha-Ga2O3", "face": "(0001)", "contact": "Y2Au"}, "name": "Y₂Au on α-Ga₂O₃(0001)", "semiconductor": "alpha-Ga2O3", "semiconductor_face": "(0001)", "contact": "Y2Au", "contact_structure": "relaxed from COD 2018284", "contact_space_group": "Pnma", "spin": "none, so any magnetic order is left out", "terminating_element": null, "segregated_element": null, "method": "Periodic cells of alternating semiconductor and contact, each with two interfaces and its own orientation of the contact, which takes the strain. The learned potential PET-MAD chose each cell's endings and arrangement. Our DFT code then relaxed all but the semiconductor's middle in r²SCAN (PAW, 480 eV). A barrier joins r²SCAN's Fermi level to the bulk's HSE06 band edges through the electrostatic potential in that middle, with spin–orbit coupling in the valence edge. It and the interface energy are means of the cell's two interfaces. The interface energy is against the bulk semiconductor and the strained contact, whose strain energy is the learned potential's, at the chemical potentials given, and against the pure element for any added atoms. A relaxation has settled once its forces are under 0.12 eV/Å and the next step promises under 0.03 eV, or once they are under 0.35 eV/Å and two steps have gained under 0.03 eV.", "check_against_measurements": {"summary": "This method failed its comparison with measurements on such contacts. Against published electron barriers of 28 contacts on ZnO and β-Ga₂O₃, it was 0.57 eV off (root mean square), and 0.28 eV too low on average. The difference between two contacts was 0.75 eV off, which is worse than the 0.25 eV of predicting none, as it makes barriers vary with the metal far more than measured ones do. Compounds and interface energies are unchecked. That comparison came before the search was made to favour stoichiometric faces, and a rerun of most of its cases was still worse than predicting none. The calculated gaps of ZnO and β-Ga₂O₃ are only 2.50 and 4.19 eV, against a measured 3.35 (as quoted in Allen's thesis, University of Canterbury, 2008) and 4.88 (as quoted by Mock et al., Physical Review B 96, 245205, 2017), so hole barriers are probably too low. So these values are this method's, and aren't known to be a real contact's.", "properties": {}}, "notes": ["every interface is clean and at 0 K; the search lets the outer 3 to 4 Å of each crystal mix, which for a reactive metal can take up most or all of the contact, as that may be only 11 Å thick", "the search is short and can miss the lowest arrangement, and the barriers have no image lowering or band bending", "the k-mesh is shifted to leave out the zone's centre, so states at a band's very edge aren't sampled; a negative barrier means that the Fermi level lies in the band, and its size is rough", "VASP supplied the band edges' small steps from the k-mesh to the true extrema, and the spin–orbit shift"], "caution": "Some of these results are doubtful; see the notes after them.", "electron_barrier_eV": 0.06, "hole_barrier_eV": 4.56, "hse06_band_gap_eV": 4.62, "interface_energy_J_per_m2": -6.24, "values_are": "means over the cells", "cells_without_a_result": 0, "barrier_standard_error_eV": 0.48, "barrier_standard_error_is": "from the difference between a cell's two interfaces", "chemical_potentials_against_the_elements_eV": {"Ga": -2.59, "O": -1.72, "Y": -0.55, "Au": -1.1}, "cells": [{"contact_face": "(100)", "contact_strains_percent": [0.2, -3.3], "area_angstrom2": 43.0, "formula": "Au7Ga34O60Y14", "electron_barrier_eV": 0.06, "hole_barrier_eV": 4.56, "interface_energy_J_per_m2": -6.24, "rough_electron_barriers_at_the_semiconductors_upper_and_lower_faces_from_the_field_in_its_middle_eV": [-0.42, 0.55], "depth_of_the_deepest_atom_whose_bonding_differs_from_the_bulks_angstrom": 3.7, "k_mesh": [6, 4, 1], "largest_force_eV_per_angstrom": 0.1, "relaxation_settled": true, "thickest_mixed_layer_angstrom": 2.4, "contact_atoms": 21, "contact_atoms_over_3.6_angstrom_from_the_semiconductors": 8, "structure_from_the_learned_potential": {"lattice_angstrom": [[4.984, 0.0, 0.0], [0.0, 8.633, 0.0], [2.289, 2.886, 33.577]], "species": ["Au", "Y", "O", "Y", "O", "Y", "O", "Y", "O", "O", "O", "Y", "Ga", "Ga", "Ga", "O", "O", "O", "O", "O", "O", "Ga", "Ga", "Ga", "Ga", "O", "O", "O", "O", "O", "O", "Ga", "Ga", "Ga", "Ga", "O", "O", "O", "O", "O", "O", "Ga", "Ga", "Ga", "Ga", "O", "O", "O", "O", "O", "O", "Ga", "Ga", "Ga", "Ga", "O", "O", "O", "O", "O", "O", "Ga", "Ga", "Ga", "Ga", "O", "O", "O", "O", "O", "O", "Ga", "Ga", "Ga", "Ga", "O", "O", "O", "O", "O", "O", "Ga", "Ga", "Ga", "Ga", "O", "O", "O", "O", "O", "O", "Ga", "Ga", "Ga", "Y", "O", "O", "O", "O", "O", "Y", "Y", "O", "Y", "Au", "Y", "Au", "Au", "Au", "Y", "Y", "Y", "Y", "Au", "Au"], "cartesian_positions_angstrom": [[5.194, 2.704, -13.243], [5.116, 8.241, -13.296], [4.964, 7.838, -11.256], [0.442, 5.278, -11.132], [2.48, 5.67, -10.703], [0.315, 1.652, -10.324], [0.98, 3.585, -9.952], [3.211, 7.546, -9.994], [3.512, 2.258, -9.266], [1.84, 0.343, -9.076], [4.522, 5.787, -9.095], [2.716, 4.214, -8.783], [0.129, 8.558, -8.115], [2.657, 1.394, -7.628], [4.961, 5.725, -7.276], [0.992, 4.248, -6.908], [0.829, 1.342, -6.838], [0.809, 7.298, -6.774], [3.178, 5.69, -6.796], [3.308, 3.002, -6.778], [3.445, 0.033, -6.583], [0.04, 2.857, -5.928], [2.493, 7.205, -5.828], [4.96, 0.037, -5.263], [2.511, 4.291, -5.423], [1.701, 8.504, -4.479], [4.24, 1.597, -4.48], [1.528, 2.875, -4.544], [4.248, 4.219, -4.568], [1.724, 5.861, -4.544], [4.017, 7.192, -4.492], [2.492, 1.439, -3.657], [0.0, 5.755, -3.657], [0.0, 2.878, -3.064], [2.492, 7.194, -3.064], [0.757, 4.445, -2.24], [3.249, 2.75, -2.24], [0.979, 1.439, -2.24], [3.249, 0.128, -2.24], [0.757, 7.066, -2.24], [3.471, 5.755, -2.24], [2.492, 4.316, -1.417], [0.0, 0.0, -1.417], [2.492, 1.439, -0.823], [0.0, 5.755, -0.823], [4.228, 1.311, 0.0], [1.736, 3.006, 0.0], [4.005, 4.316, 0.0], [1.736, 5.627, 0.0], [4.228, 7.322, 0.0], [1.513, 8.633, 0.0], [0.0, 2.878, 0.823], [2.492, 7.194, 0.823], [2.492, 4.316, 1.417], [4.984, 8.633, 1.417], [3.249, 5.884, 2.24], [0.757, 4.188, 2.24], [3.471, 2.878, 2.24], [0.757, 1.567, 2.24], [3.249, 8.505, 2.24], [0.979, 7.194, 2.24], [0.0, 5.755, 3.064], [2.492, 1.439, 3.064], [0.0, 2.878, 3.657], [2.492, 7.194, 3.657], [1.734, 2.742, 4.542], [4.212, 4.431, 4.543], [1.513, 5.773, 4.526], [4.218, 7.06, 4.537], [1.75, 0.125, 4.508], [4.028, 1.445, 4.548], [2.469, 4.327, 5.304], [5.005, 8.618, 5.29], [-0.02, 5.774, 5.899], [2.522, 1.412, 5.869], [0.941, 4.345, 6.734], [0.776, 7.326, 6.786], [0.805, 1.268, 6.769], [3.446, 8.619, 6.798], [3.269, 5.629, 6.854], [3.228, 2.987, 6.859], [5.0, 2.836, 7.442], [2.483, 7.187, 7.692], [0.019, 8.574, 8.104], [2.431, 4.425, 8.173], [1.308, 3.021, 8.871], [4.249, 1.507, 8.953], [1.632, 5.929, 9.037], [4.038, 7.247, 9.063], [1.749, 8.599, 9.164], [3.808, 4.17, 9.517], [2.464, 1.663, 9.283], [-0.01, 5.634, 9.878], [3.032, 7.821, 10.645], [0.054, 2.415, 10.879], [2.252, 2.171, 11.132], [3.852, 6.287, 11.372], [0.716, 4.611, 11.377], [4.258, 0.319, 11.616], [1.847, 7.944, 12.075], [2.76, 4.451, 11.806], [0.186, 7.088, 12.98], [4.083, 2.927, 12.86], [2.777, 1.091, 13.089], [2.411, 5.399, 14.686], [4.904, 3.569, 14.743], [5.037, 0.544, 15.132], [2.451, 2.183, 16.054], [4.962, 6.171, 16.314], [2.516, 7.903, 16.292], [2.477, 4.652, 17.533], [4.925, 1.566, 17.862], [5.013, 6.863, 19.3], [2.527, 8.44, 19.194], [4.933, 3.919, 19.571]]}, "structure_relaxed_in_r2scan": {"lattice_angstrom": [[4.984, 0.0, 0.0], [0.0, 8.633, 0.0], [2.181, 2.91, 33.503]], "species": ["Au", "Y", "O", "Y", "O", "Y", "O", "Y", "O", "O", "O", "Y", "Ga", "Ga", "Ga", "O", "O", "O", "O", "O", "O", "Ga", "Ga", "Ga", "Ga", "O", "O", "O", "O", "O", "O", "Ga", "Ga", "Ga", "Ga", "O", "O", "O", "O", "O", "O", "Ga", "Ga", "Ga", "Ga", "O", "O", "O", "O", "O", "O", "Ga", "Ga", "Ga", "Ga", "O", "O", "O", "O", "O", "O", "Ga", "Ga", "Ga", "Ga", "O", "O", "O", "O", "O", "O", "Ga", "Ga", "Ga", "Ga", "O", "O", "O", "O", "O", "O", "Ga", "Ga", "Ga", "Ga", "O", "O", "O", "O", "O", "O", "Ga", "Ga", "Ga", "Y", "O", "O", "O", "O", "O", "Y", "Y", "O", "Y", "Au", "Y", "Au", "Au", "Au", "Y", "Y", "Y", "Y", "Au", "Au"], "cartesian_positions_angstrom": [[5.258, 2.674, -13.142], [5.25, 8.231, -13.201], [5.103, 7.664, -11.193], [0.438, 5.3, -11.054], [2.499, 5.638, -10.6], [0.306, 1.727, -10.269], [0.932, 3.615, -9.785], [3.125, 7.613, -10.209], [3.457, 2.279, -9.208], [1.817, 0.306, -9.024], [4.523, 5.846, -9.024], [2.723, 4.253, -8.75], [0.114, 8.498, -8.158], [2.668, 1.371, -7.642], [4.958, 5.725, -7.247], [0.981, 4.26, -6.818], [0.813, 1.325, -6.802], [0.802, 7.303, -6.742], [3.189, 5.666, -6.712], [3.293, 2.983, -6.715], [3.455, 0.011, -6.585], [0.033, 2.842, -5.923], [2.5, 7.206, -5.819], [4.974, 0.042, -5.303], [2.508, 4.281, -5.408], [1.706, 8.502, -4.455], [4.242, 1.579, -4.45], [1.52, 2.876, -4.498], [4.234, 4.206, -4.504], [1.729, 5.867, -4.499], [4.022, 7.207, -4.46], [2.492, 1.439, -3.657], [0.0, 5.755, -3.657], [0.0, 2.878, -3.064], [2.492, 7.194, -3.064], [0.757, 4.445, -2.24], [3.249, 2.75, -2.24], [0.979, 1.439, -2.24], [3.249, 0.128, -2.24], [0.757, 7.066, -2.24], [3.471, 5.755, -2.24], [2.492, 4.316, -1.417], [0.0, 0.0, -1.417], [2.492, 1.439, -0.823], [0.0, 5.755, -0.823], [4.228, 1.311, 0.0], [1.736, 3.006, 0.0], [4.005, 4.316, 0.0], [1.736, 5.627, 0.0], [4.228, 7.322, 0.0], [1.513, 8.633, 0.0], [0.0, 2.878, 0.823], [2.492, 7.194, 0.823], [2.492, 4.316, 1.417], [4.984, 8.633, 1.417], [3.249, 5.884, 2.24], [0.757, 4.188, 2.24], [3.471, 2.878, 2.24], [0.757, 1.567, 2.24], [3.249, 8.505, 2.24], [0.979, 7.194, 2.24], [0.0, 5.755, 3.064], [2.492, 1.439, 3.064], [0.0, 2.878, 3.657], [2.492, 7.194, 3.657], [1.731, 2.747, 4.493], [4.216, 4.449, 4.487], [1.514, 5.763, 4.489], [4.226, 7.068, 4.502], [1.738, 0.129, 4.479], [4.008, 1.436, 4.49], [2.48, 4.32, 5.304], [4.992, 8.635, 5.301], [-0.013, 5.778, 5.901], [2.5, 1.423, 5.879], [0.94, 4.342, 6.704], [0.78, 7.332, 6.742], [0.763, 1.305, 6.715], [3.446, 8.619, 6.757], [3.252, 5.642, 6.768], [3.249, 2.998, 6.736], [4.969, 2.886, 7.541], [2.492, 7.187, 7.694], [0.038, 8.58, 8.084], [2.461, 4.4, 8.126], [1.43, 2.952, 8.816], [4.273, 1.501, 8.911], [1.684, 5.902, 8.963], [4.058, 7.236, 9.024], [1.752, 8.568, 9.063], [4.02, 4.121, 9.177], [2.508, 1.586, 9.331], [0.059, 5.576, 9.836], [3.148, 7.732, 10.694], [0.119, 2.381, 10.888], [2.32, 2.117, 11.131], [3.967, 6.182, 11.342], [0.815, 4.5, 11.215], [4.328, 0.278, 11.582], [1.911, 7.869, 12.053], [2.787, 4.428, 11.95], [0.249, 7.058, 13.06], [4.17, 2.89, 12.838], [2.852, 1.041, 13.115], [2.414, 5.372, 14.67], [4.931, 3.538, 14.765], [5.084, 0.561, 15.115], [2.488, 2.162, 16.065], [4.984, 6.138, 16.339], [2.539, 7.877, 16.305], [2.492, 4.647, 17.504], [4.954, 1.53, 17.915], [4.974, 6.794, 19.337], [2.488, 8.452, 19.189], [4.941, 3.884, 19.762]]}}], "notes_on_the_results": {"known_limit": "This design's search didn't favour stoichiometric faces.", "notes": ["in cell 1 one or more of the contact's atoms have at least four O neighbours, as in their oxide, which the mixed layer's thickness can miss; the barrier is that of this reacted interface", "in cell 1 the two interfaces together hold much more O than the semiconductor's formula gives, as the search could add and remove atoms; a real contact with less O to draw on could have another barrier", "the chemical potentials given are in the middle of the range that the two crystals allow; the search could add or remove atoms at those, as if from a reservoir, and the interface energy includes what that gained; had the two crystals been their only source, with pure elements left over, the same cells would give about −3.3 J/m², or less if those elements reacted in turn", "at electron barriers under 0.27 eV the Fermi level is inside r²SCAN's own conduction band, whose electrons may hold the barrier up", "in its cell the two crystals have mixed, so the interface isn't abrupt: the barrier there is that of the mixed layer found, and not of the contact's own crystal and face, and the interface energy includes the heat of that reaction, as far as this thin cell and short search let it go"]}, "run_times": ["structure search with the learned potential PET-MAD (115 atoms): 602 s on 16 vCPUs (AMD EPYC).", "r²SCAN relaxation in our DFT code (115 atoms): 214 s on 16 vCPUs (AMD EPYC).", "r²SCAN single point in our DFT code (115 atoms): 350 s on 16 vCPUs (AMD EPYC)."]}